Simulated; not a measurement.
{"formula": "MgZnO2", "space_group": "P3m1", "property": "point defect", "of": {"defect": "O vacancy", "site": ["O", "1a", 0, 0, 0.6131]}, "method": {"name": "HSE06 supercell at one k-point, with the atoms held where r²SCAN left them after a search in PBEsol, and corrected for its size", "program": "VASP 6.6.1, with our DFT code for the band gap and the permittivities, and pydefect 0.10.1 for the correction", "known_error": "Seven anion vacancies' levels were 0.5 eV from measured ones on average."}, "notes": ["The remaining notes are on the crystal's structure and ground state.", "The gap of an oxide of Zn, Cd, In or tetravalent Sn in r²SCAN is often half the real one."], "caution": "Some of these results are doubtful; see the notes after them.", "structure": {"cell": {"a": 3.261, "c": 5.128}, "sites": [["Mg", "1a", 0, 0, 0], ["Zn", "1b", "1/3", "2/3", 0.4939], ["O", "1a", 0, 0, 0.6131], ["O", "1b", "1/3", "2/3", 0.1078]], "relaxed_in": "r²SCAN", "starting_structure": "a calculated one from the Materials Project"}, "values": {"host_band_gap_eV": 3.54, "stable_charges": [2, 0], "further_charges_may_be_stable": true, "transition_levels": [{"charges": "+2/0", "above_valence_band_eV": 1.94, "below_conduction_band_eV": 1.59}]}, "ground_state": {"method": "r²SCAN", "program": "our DFT code", "energy_above_hull_meV_per_atom": 53, "magnetic_order": "none"}, "notes_on_the_results": {"notes": ["Charges from +2 to 0 were calculated, in a supercell of 72 atoms whose images lie 9.8 Å apart. There, at one mean-value k-point, away from Γ, VASP relaxed eight defect structures with PBEsol, and then, with r²SCAN, the best at each charge that the defect held. A relaxation stops, often at its first step in the second functional, once it is predicted to gain under 4 meV more in the first or 8 meV in the second, and that gain is counted. One that runs out of steps may have up to 50 meV left. The size correction (after Kumagai and Oba) uses a static permittivity of 7.0 to 7.5 by axis. Of two sites it is on the one that is lowest at a charge of +2, by 1.46 eV in PBEsol. Its other charges were started only there, and on another site its levels may differ.", "VASP then ran HSE06 on three of the defect's structures and on the perfect cell, with the atoms held. Those are the states that were stable in r²SCAN or might become so, and the hybrid hasn't tested any other charge. The valence-band top is the perfect cell's highest level, moved by r²SCAN's step from its k-point to the true top, and the gap of 3.5 eV is HSE06's by our DFT code.", "As the Fermi level rises through the gap, the defect's charge goes from +2 to 0. (+2/0) lies 1.94 eV above the valence-band top and 1.59 eV below the conduction-band bottom. It takes more than one electron at once, but there the charge +1 lies 0.08 eV higher, so near that a negative U isn't shown. No negative state was found to be stable in the gap.", "Counting from the valence-band top, the study from r²SCAN's energies, in the same gap, has (+2/0) at 1.94 eV.", "At a charge of +2, its nearest Mg (at first 1.98 Å away) moves about 0.75 Å outwards, and its 3 nearest Zn (at first 1.98 Å away) move about 0.4 Å outwards. At a charge of 0, its nearest Mg (at first 1.98 Å away) moves about 0.1 Å outwards, and its 3 nearest Zn (at first 1.98 Å away) move about 0.2 Å inwards.", "No run was made at a negative charge, since the search stops where PBEsol shows no level of the defect's own for more electrons, so such a state isn't ruled out.", "HSE06 often makes so wide a gap too narrow, by a few tenths of an eV or, in the widest, by over 2 eV, so levels may lie further from one edge or both than is given, and one just inside the true gap may be missed.", "Another form of this crystal is 3 meV per atom lower, so this one may be unstable to a distortion that this supercell can't hold."]}, "run_times": {"this_property": ["Our DFT code, r²SCAN single point (4 atoms, 240 k-points): 5 s on 4 vCPUs (AMD EPYC).", "Our DFT code, HSE06 single point (4 atoms, 240 k-points): 8 s on 16 vCPUs (AMD EPYC).", "Our DFT code, r²SCAN single point with band energies (4 atoms, 450 k-points, bands at 4 k-points): 6 s on 4 vCPUs (AMD EPYC).", "Our DFT code, r²SCAN DFPT Γ-point phonons, permittivity and Born charges with their ground state (4 atoms, 384 k-points, further k-points of its own for the field's response): 30 s on 4 vCPUs (Intel Xeon Platinum 8488C).", "pydefect, finite-size charge corrections, 9 runs: 1 to 2 s each on 4 vCPUs (AMD EPYC), summing to 17 s.", "Its runs, timed or not, include those on the perfect crystal, and the semilocal search for the defect's structures."]}}